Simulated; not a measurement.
{"formula": "C10H9NO5S", "space_group": "P-1", "property": "refractive index and optical absorption", "method": {"name": "r²SCAN+rVV10 by independent particles, moved to HSE06's gap, without excitons, local fields, phonons or spin–orbit coupling", "program": "dft", "known_error": "In our tests on three crystals of molecules or rare-gas atoms the refractive index was 6 to 9% too high, partly because their relaxed cells are denser than the measured ones."}, "notes": ["Local fields, which are strong in a molecule or a molecular ion, would lower the index most along its bonds, and can halve the birefringence, though they hardly changed a carbonate's.", "The onsets rest on HSE06's gap, which is too narrow in such crystals, and leave out excitons, which lower a real edge and so take back much of that error, or reverse it. In our two tests, that gap lay 0.3 and 0.4 eV above the measured edge of absorption.", "Coordinates of k are in the reciprocal axes of the conventional cell.", "The remaining notes are on the crystal's structure and ground state.", "In a crystal of molecules, the gap in r²SCAN+rVV10 was typically 35 to 45% narrower than by G₀W₀ in our tests."], "structure": {"cell": {"a": 7.717, "b": 8.198, "c": 8.7, "alpha": 104.74, "beta": 100.57, "gamma": 94.51}, "sites": [["C", "2i", -0.0002, 0.2658, 0.1807], ["C", "2i", 0.05, 0.754, 0.2564], ["C", "2i", 0.0548, 0.2985, 0.0359], ["C", "2i", 0.0726, 0.7705, 0.1068], ["C", "2i", 0.1099, 0.3354, 0.7397], ["C", "2i", 0.2147, 0.384, 0.0305], ["C", "2i", 0.2408, 0.4016, 0.8811], ["C", "2i", 0.2486, 0.9037, 0.7601], ["C", "2i", 0.3546, 0.7781, 0.6698], ["C", "2i", 0.4772, 0.2655, 0.5318], ["H", "2i", 0.1315, 0.3549, 0.6257], ["H", "2i", 0.153, 0.8067, 0.3649], ["H", "2i", 0.1461, 0.9364, 0.6725], ["H", "2i", 0.3166, 0.4332, 0.1404], ["H", "2i", 0.337, 1.021, 0.8275], ["H", "2i", 0.363, 0.4705, 0.8741], ["H", "2i", 0.3576, 0.2765, 0.4486], ["H", "2i", 0.4465, 0.2005, 0.6197], ["H", "2i", 0.4497, 0.6084, 0.4078], ["O", "2i", 0.078, 0.3151, 0.3216], ["O", "2i", 0.2888, 0.0538, 0.1433], ["O", "2i", 0.381, 0.6432, 0.6945], ["O", "2i", 0.4114, 0.7834, 0.0837], ["O", "2i", 0.4128, 0.8399, 0.5583], ["N", "2i", 0.1631, 0.8379, 0.8697], ["S", "2i", 0.2596, 0.8738, 0.0666]], "relaxed_in": "r²SCAN+rVV10", "starting_structure": "a measured one from the Crystallography Open Database"}, "values": {"refractive_index_at_long_wavelengths": 1.72, "electronic_permittivity": 2.95, "refractive_index_at_589_nm": 1.75, "refractive_index_at_589_nm_by_polarisation": {"at 31° from b": 1.58, "at 54° from a": 1.82, "at 34° from c": 1.85}, "birefringence_at_long_wavelengths": 0.242, "birefringence_at_589_nm": 0.276, "abbe_number": 27, "onset_of_direct_absorption_at_1_per_μm_eV": 4.73, "onset_above_band_gap_eV": 0.01, "onset_of_direct_absorption_at_10_per_μm_eV": 5.03, "direct_absorption_at_589_nm_per_μm": 0, "efficiency_of_an_ideal_solar_cell_0.5_μm_thick_by_direct_absorption_percent": 0.0}, "ground_state": {"method": "r²SCAN+rVV10", "program": "dft", "energy_above_hull_meV_per_atom": 265, "magnetic_order": "none"}, "notes_on_the_results": {"notes": ["Every transition is moved up by 0.90 eV, which makes the least direct gap 4.72 eV, as in HSE06. That is also its band gap.", "The transition across r²SCAN+rVV10's least direct gap, at a point near k = (0.4, −0.21, 0.4), is weak: its Kane energy 2|p|²/m is 0.07 eV, as a mean over polarisations. The first transition at that point whose mean Kane energy is 1 eV or more lies 0.52 eV higher.", "Some polarisation reaches 1 per μm at 4.72 eV, and at 5.08 eV all of them do, a spread of 0.36 eV. The first polarisation lies at 47° from a and the last at 26° from b, 77° apart.", "Up to 12 eV, the mean ε₂, smoothed by 0.1 eV, has 6 peaks, of which the lowest in energy and the most prominent are 5.1 at 5.4 eV, 4.1 at 6.0 eV, 2.6 at 7.8 eV and 2.0 at 9.7 eV.", "The remaining notes are on the crystal's structure and ground state.", "Its volume ends 5% smaller than in the measured structure from which it began. The calculation leaves out thermal and zero-point expansion."]}, "run_times": {"this_property": ["HSE06 single point with band energies (52 atoms, 18 k-points, bands at 8 k-points): 28 s on 32 vCPUs (AMD EPYC).", "r²SCAN+rVV10 single point with independent-particle optics (52 atoms, 36 k-points, 216 bands, k·p interpolation between the k-points): 39 s on 16 vCPUs (AMD EPYC).", "r²SCAN+rVV10 single point with independent-particle optics (52 atoms, 36 k-points, 1 k-point for the optics, 79 empty bands): 29 s on 16 vCPUs (AMD EPYC).", "Together these used 33 vCPU-minutes."]}}